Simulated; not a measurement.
{"formula": "Ba4Fe3MoO12", "space_group": "P4/mmm", "property": "relaxed structure and formation energy", "method": {"name": "r²SCAN+U (U = 2.5 eV on Fe and 2.7 eV on Mo)", "program": "dft", "known_error": "On oxides and halides with a U in our tests, it missed measured formation enthalpies by 0.03 eV per atom and volumes by 1% on average. Its competing phases and elements may have used any of our builds. Put on one zero, their energies agreed within 0.13 meV per atom in nine of ten, but about one magnetic run in fifty ended in another state."}, "notes": ["A learned potential took the relaxation's first steps, and DFT finished it. No distortion of lower symmetry was looked for, except any that an order of spins or orbitals brings, so the crystal may be unstable against one.", "The hull is built from a list of measured and predicted phases of these elements, in the same method. Most of those were relaxed by a learned potential and then loosely by DFT, which in a few left the potential's cell as it was.", "The energies of the metals with a U, and of O₂, F₂ and Cl₂, each have a shift that is fitted to measured formation enthalpies.", "A label such as Fe1 counts that element's sites, in the structure's order.", "The formation energy is relative to bcc Ba, Fe's fitted energy, Mo's fitted energy and O₂'s fitted energy.", "Our list of phases has no other structure of this formula, so none was compared.", "In our tests on oxides, the gap in r²SCAN with a U missed measured ones by 0.5 eV on average, and was about as often too wide as too narrow.", "r²SCAN+U can choose the wrong magnetic order, or give one to a crystal that really has none."], "caution": "Some of these results are doubtful; see the notes after them.", "structure": {"cell": {"a": 5.647, "c": 8.127}, "sites": [["Ba", "4i", 0, 0.5, 0.241], ["Fe", "1a", 0, 0, 0], ["Fe", "1b", 0, 0, 0.5], ["Fe", "1c", 0.5, 0.5, 0], ["Mo", "1d", 0.5, 0.5, 0.5], ["O", "2g", 0, 0, 0.2469], ["O", "2h", 0.5, 0.5, 0.266], ["O", "4j", 0.2603, 0.2603, 0], ["O", "4k", 0.2584, 0.2584, 0.5]], "relaxed_in": "r²SCAN+U (U = 2.5 eV on Fe and 2.7 eV on Mo)", "before_relaxation": {"source": "a guess, made by putting other elements into another crystal's structure, and relaxing or resizing it with learned potentials", "space_group": "P4/mmm", "cell": {"a": 5.641, "c": 8.108}, "sites": [["Ba", "4i", 0, 0.5, 0.2405], ["Fe", "1a", 0, 0, 0], ["Fe", "1b", 0, 0, 0.5], ["Fe", "1c", 0.5, 0.5, 0], ["Mo", "1d", 0.5, 0.5, 0.5], ["O", "2g", 0, 0, 0.249], ["O", "2h", 0.5, 0.5, 0.2661], ["O", "4j", 0.2605, 0.2605, 0], ["O", "4k", 0.2581, 0.2581, 0.5]]}}, "values": {"formation_energy_eV_per_atom": -2.415, "energy_above_hull_meV_per_atom": 19, "band_gap_eV": 0.38, "density_g_per_cm3": 6.44, "volume_Å3_per_atom": 12.96, "magnetic_order": "ferrimagnetic", "kind_of_order_is_decided_in_this_method": true, "net_moment_μB_per_formula_unit": 4.0, "dimensions_of_bonding": 3, "is_polar": false, "nearest_neighbours_Å": {"Mo–O": 1.9, "Fe–O": 1.91, "Ba–O": 2.8}, "neighbours": {"Ba": "12 O at 2.80 to 2.90 Å [BaO₁₂ cuboctahedron]", "Fe1 and Fe2": "6 O at 2.01 to 2.08 Å [FeO₆ octahedron]", "Fe3": "6 O (4 at 1.91 and 2 at 2.16 Å) [FeO₆ octahedron, uneven bonds]", "Mo": "6 O (2 at 1.90 and 4 at 1.93 Å) [MoO₆ octahedron]", "O1 and O3": "2 Fe at 1.91 to 2.08 Å (180° apart) and 4 Ba at 2.80 to 2.82 Å", "O2 and O4": "1 Mo at 1.90 to 1.93 Å, 1 Fe at 2.06 to 2.16 Å (Mo–O–Fe 180°) and 4 Ba at 2.83 to 2.90 Å"}, "shortest_distances_of_other_pairs_Å": {"Ba–Fe": 3.44, "Ba–Mo": 3.52, "Ba–Ba": 3.92, "Fe–Fe": 3.99, "Fe–Mo": 3.99}, "lowest_mixture_of_other_formulas": [{"formula": "Ba3Fe2MoO9", "space_group": "P-3m1", "share_of_atoms": 0.75, "formation_energy_eV_per_atom": -2.51, "structure_is_from": "Alexandria"}, {"formula": "BaFeO3", "space_group": "R3m", "share_of_atoms": 0.25, "formation_energy_eV_per_atom": -2.208}], "energy_above_that_mixture_meV_per_atom": 19}, "notes_on_the_results": {"notes": ["Through its 12 O, Ba shares faces with 6 Ba, 6 Fe and 2 Mo, and corners with 12 Ba. Through its 6 O, Fe1 shares faces with 8 Ba, and corners with 6 Fe (Fe–O–Fe 180°). Through its 6 O, Fe2 shares faces with 8 Ba, and corners with 2 Fe (Fe–O–Fe 180°) and 4 Mo. Through its 6 O, Fe3 shares faces with 8 Ba, and corners with 4 Fe (Fe–O–Fe 180°) and 2 Mo. Through its 6 O, Mo shares faces with 8 Ba, and corners with 6 Fe.", "The relaxed crystal is itself among the listed phases, one built by analogy with a form of Sr₄Fe₃MoO₁₂.", "Occupations of the d shells' natural orbitals, out of 1 for each spin, with U = 2.5 eV on Fe and 2.7 eV on Mo: Fe1, majority 1.00 × 3, 0.97, 0.96 and minority 0.29, 0.21, 0.13 × 2, 0.12; Fe2, majority 1.00 × 3, 0.99 × 2 and minority 0.27, 0.21, 0.12 × 2, 0.09; Fe3, majority 1.00 × 3, 0.99, 0.80 and minority 0.32, 0.21, 0.18, 0.17 × 2; Mo, majority 0.42, 0.41, 0.39 × 2, 0.38 and minority 0.42, 0.40, 0.39 × 2, 0.38.", "The electrons with a U may settle in several states, and this is the lowest that a search found in this cell.", "Whether the band gap is direct is left open, since the calculated cell is nearly 4 copies of a smaller one, whose bands it folds together."]}, "run_times": {"relaxation_and_ground_state": ["The learned potential PET-OMat, first guess at the structure, which DFT may not use (20 atoms): 14 s on 4 vCPUs (AMD EPYC).", "r²SCAN+U single point, 10 runs (20 atoms, spin-polarised): from 22 s (36 k-points, light settings) to 37 s (75 k-points, light settings) on 4 vCPUs (Intel Xeon), summing to 4.8 min.", "r²SCAN+U single point, 11 runs (spin-polarised): from 13 s to 41 s (both of those: 40 atoms, 32 k-points, light settings) on 16 vCPUs, summing to 5.4 min.", "r²SCAN+U search for the lowest filling of the orbitals, 2 runs (20 atoms, 18 k-points, spin-polarised, light settings): 27 to 69 s each on 4 vCPUs (Intel Xeon).", "r²SCAN+U relaxation, 3 runs (spin-polarised): from 25 s (20 atoms, 72 k-points, 7 steps) to 60 s (40 atoms, 36 k-points, 6 steps) on 16 vCPUs (Intel Xeon), summing to 1.9 min.", "r²SCAN+U single point (20 atoms, 75 k-points, light settings): 36 s on 4 vCPUs (Intel Xeon).", "r²SCAN+U single point with band energies, 4 runs (20 atoms, 150 k-points, spin-polarised): from 14 s (bands at 10 k-points) to 33 s (bands at 80 k-points) on 16 vCPUs (Intel Xeon), summing to 82 s.", "Together these used 2.8 vCPU-hours."]}}